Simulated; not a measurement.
{"formula": "Tl5Br2Cl3", "space_group": "C2/m", "property": "relaxed structure and formation energy", "method": {"name": "r²SCAN+rVV10", "program": "our DFT code"}, "notes": ["A learned potential took the relaxation's first steps, and DFT finished it. No distortion of lower symmetry was looked for, except any that an order of spins or orbitals brings, so the crystal may be unstable against one.", "The values with spin–orbit coupling rest on a further run, with no atom moved. All the others leave it out. In our tests on six compounds, our DFT code and VASP differed by 0.01 eV per atom on average in the coupling's effect on the formation energy.", "The hull is built from a list of measured and predicted phases of these elements, in the same method. Most of those were relaxed by a learned potential and then loosely by DFT, which in a few left the potential's cell as it was.", "Without spin–orbit coupling, which lowers free atoms of Tl, Pb, Bi and Po, the cohesive energy is too high.", "A label such as Tl1 counts that element's sites, in the structure's order.", "The formation energy is relative to hcp Tl, solid Br₂ and Cl₂ molecules.", "Our list of phases has no other structure of this formula, so none was compared.", "Without spin–orbit coupling, the gap in r²SCAN+rVV10 of a halide of Tl or Pb is typically about 10% too narrow.", "With spin–orbit coupling a gap in r²SCAN+rVV10 is usually too narrow, so it needn't be nearer the real one than the gap without."], "values": {"formation_energy_eV_per_atom": -1.063, "energy_above_hull_meV_per_atom": 47, "cohesive_energy_eV_per_atom": 2.93, "band_gap_eV": 2.43, "gap_is_direct": false, "least_direct_gap_eV": 2.46, "density_g_per_cm3": 6.41, "volume_Å3_per_atom": 33.34, "magnetic_order": "none", "formation_energy_with_spin_orbit_eV_per_atom": -0.978, "band_gap_with_spin_orbit_eV": 2.22, "least_direct_gap_with_spin_orbit_eV": 2.24, "dimensions_of_bonding": 3, "is_polar": false, "nearest_neighbours_Å": {"Tl–Cl": 3.03, "Tl–Br": 3.3}, "neighbours": {"Tl1": "2 Cl at 3.12 Å and 4 Br at 3.32 Å [TlCl₂Br₄ octahedron, angles 83 to 97°]", "Tl2": "3 Cl (1 at 3.07 and 2 at 3.17 Å) and 3 Br (2 at 3.30 and 1 at 3.51 Å) [TlCl₃Br₃ octahedron, angles 81 to 101°]", "Tl3": "4 Cl (2 at 3.03, 1 at 3.13 and 1 at 3.16 Å) and 2 Br at 3.50 Å [TlCl₄Br₂ octahedron, angles 78 to 102°]", "Br": "7 Tl at 3.30 to 3.51 Å", "Cl1": "6 Tl (2 at 3.13 and 4 at 3.17 Å)", "Cl2": "5 Tl at 3.03 to 3.16 Å"}, "shortest_distances_of_other_pairs_Å": {"Tl–Tl": 3.82}, "lowest_mixture_of_other_formulas": [{"formula": "TlCl", "space_group": "Pm-3m", "share_of_atoms": 0.6, "formation_energy_eV_per_atom": -1.214, "structure_is_from": "the Materials Project"}, {"formula": "TlBr", "space_group": "Pm-3m", "share_of_atoms": 0.4, "formation_energy_eV_per_atom": -0.954, "structure_is_from": "the Materials Project"}], "energy_above_that_mixture_meV_per_atom": 47}, "structure": {"cell": {"a": 16.414, "b": 4.39, "c": 11.535, "beta": 126.65}, "sites": [["Tl", "2a", 0, 0, 0], ["Tl", "4i", 0.0996, 0, 0.4222], ["Tl", "4i", 0.2872, 0, 0.1992], ["Br", "4i", 0.3498, 0, 0.7404], ["Cl", "2d", 0, 0.5, 0.5], ["Cl", "4i", 0.1156, 0, 0.8617]], "relaxed_in": "r²SCAN+rVV10", "before_relaxation": {"source": "a calculated one from the Alexandria database", "space_group": "C2/m", "cell": {"a": 16.617, "b": 4.525, "c": 11.938, "beta": 126.37}, "sites": [["Tl", "2a", 0, 0, 0], ["Tl", "4i", 0.0958, 0, 0.4109], ["Tl", "4i", 0.2922, 0, 0.1986], ["Br", "4i", 0.3452, 0, 0.7407], ["Cl", "2d", 0, 0.5, 0.5], ["Cl", "4i", 0.1159, 0, 0.8663]]}}, "notes_on_the_results": {"notes": ["Through its 4 Br and 2 Cl, Tl1 shares faces with 4 Tl, edges with 2 Tl, and corners with 16 Tl (Tl–Cl/Br–Tl 117 to 136°). Through its 3 Br and 3 Cl, Tl2 shares a face with 1 Tl, edges with 10 Tl, and corners with 9 Tl (Tl–Br/Cl–Tl 130 to 180°). Through its 2 Br and 4 Cl, Tl3 shares a face with 1 Tl, edges with 9 Tl, and corners with 8 Tl (Tl–Cl/Br–Tl 117 to 180°).", "The relaxed crystal is itself among the listed phases, one from Alexandria.", "No moments survive from a start with parallel spins.", "The band gap is indirect, from the zone-boundary point k = (1, 0, −0.5) to the zone-boundary point k = (0, 0, 0.5). The least direct gap lies at the zone-boundary point k = (1, 0, −0.5). Here k is in the reciprocal axes of the conventional cell."], "on_the_method": {"known_error": "On compounds with a large volume per atom in our tests, it missed measured formation enthalpies by 0.06 eV per atom and volumes by 1.7% on average. Its competing phases and elements may have used any of our builds. Put on one zero, their energies agreed within 0.13 meV per atom in nine of ten, but about one magnetic run in fifty ended in another state."}}, "run_times": {"relaxation_and_ground_state": ["The learned potential PET-MAD, first guess at the structure, which DFT may not use (10 atoms): 14 s on 4 vCPUs (Intel Xeon).", "Our DFT code, r²SCAN+rVV10 single point, 2 runs (10 atoms): 6 s (24 k-points) and 8 s (30 k-points, spin-polarised) on 4 vCPUs (AMD EPYC).", "Our DFT code, r²SCAN+rVV10 relaxation, 2 runs (10 atoms): 9 s (135 k-points, 2 steps) and 17 s (30 k-points, 8 steps) on 16 vCPUs (AMD EPYC).", "Our DFT code, r²SCAN+rVV10 single point with band energies, 2 runs (10 atoms, 36 k-points): 7 s (bands at 85 k-points) and 7 s (bands at 44 k-points) on 16 vCPUs (AMD EPYC).", "Our DFT code, r²SCAN+rVV10+SOC single point with band energies, 2 runs (10 atoms, 24 k-points): 9 s (bands at 9 k-points) and 12 s (with a search for the band edges over many further k-points) on 16 vCPUs (AMD EPYC).", "Together these used 18 vCPU-minutes."]}}